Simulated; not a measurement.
{"formula": "Ti3Fe2Pd2As4", "space_group": "Pm", "property": "magnetic ground state among collinear orders", "method": {"name": "r²SCAN", "program": "dft", "known_error": "On metals of V to Ni other than oxides and halides in our tests, it told rightly whether a magnet has a net moment or is an antiferromagnet in 82 of 96, made strong magnets' net moments 14% too large on average, and gave moments to 13 of 22 that have no magnetic order. Its competing phases and elements may have used any of our builds. Put on one zero, their energies agreed within 0.13 meV per atom in nine of ten, but about one magnetic run in fifty ended in another state."}, "notes": ["The moments are spins alone, and a site's is that within a sphere whose radius is about 0.4 of its atom's shortest bond.", "A label such as Ti1 counts that element's sites, in the structure's order.", "Moments that are too large can reverse the polarisation's sign, as they do in iron.", "r²SCAN puts the magnetic metals Cr, Fe and Co too low in energy beside many of their compounds, so one that has been made can seem unstable, most of all where that element is among its competing phases.", "In our tests r²SCAN made most magnetic metals' net moments too large, a few by over half. A weak moment can be several times too large, and even a large one may not be real."], "caution": "Some of these results are doubtful; see the notes after them.", "structure": {"cell": {"a": 6.369, "b": 3.737, "c": 7.402, "beta": 92.01}, "sites": [["Ti", "1a", 0, 0, 0], ["Ti", "1a", 0.4979, 0, 0.1309], ["Ti", "1b", 0.5941, 0.5, 0.5016], ["Fe", "1a", 0.4334, 0, 0.7777], ["Fe", "1b", 0.6595, 0.5, 0.8635], ["Pd", "1a", 0.9074, 0, 0.3808], ["Pd", "1b", 0.2055, 0.5, 0.2536], ["As", "1a", 0.3108, 0, 0.4639], ["As", "1a", 0.8149, 0, 0.6979], ["As", "1b", 0.2683, 0.5, 0.9202], ["As", "1b", 0.7832, 0.5, 0.1761]], "relaxed_in": "r²SCAN", "starting_structure": "a calculated one from the Open Quantum Materials Database"}, "values": {"magnetic_order": "ferromagnetic", "kind_of_order_is_decided_in_this_method": true, "net_moment_μB_per_formula_unit": 4.04, "magnetisation_T": 0.27, "site_moments_μB": {"Ti1": -0.12, "Ti2": -0.36, "Ti3": -0.28, "Fe1": 2.51, "Fe2": 2.52}, "spin_polarisation_at_fermi_level_percent": -48, "list_of_orders": [{"order": "parallel spins", "energy_meV_per_magnetic_atom": 0}, {"order": "spins opposed in none of the Fe1–Fe2 pairs at 2.43 Å, all at 5.33 Å and none at 7.21 Å", "energy_meV_per_magnetic_atom": 21}, {"order": "spins opposed in none of the Fe1–Fe2 pairs at 2.43 Å, none at 5.33 Å and half at 7.21 Å", "energy_meV_per_magnetic_atom": 23}, {"order": "spins opposed in none of the Fe1–Fe2 pairs at 2.43 Å, none at 5.33 Å and all at 7.21 Å", "energy_meV_per_magnetic_atom": 40}, {"order": "spins opposed in all of the Fe1–Fe2 pairs at 2.43 Å, none at 5.33 Å and all at 7.21 Å", "energy_meV_per_magnetic_atom": 383}]}, "ground_state": {"method": "r²SCAN", "program": "dft", "energy_above_hull_meV_per_atom": 26}, "notes_on_the_results": {"notes": ["By their coarse meshes of k-points, the list's energies can be several meV off.", "The polarisation is averaged over about 0.1 eV, and is negative since it favours the minority spin.", "The opposed moments on Ti are too small to count in the order's name, and over 0.5 μB they would make it ferrimagnetic.", "This is the lowest state found from 17 collinear starts. The list's distances and energies, per Fe, are from rougher runs with fewer k-points, on the structure relaxed from parallel spins. With the full k-points, and relaxed only where that promised a gain, the best other state lies 21 meV per Fe higher. The list leaves out further states, from +51 up."]}}